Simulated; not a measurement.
{"series": "Scattering at one chosen face of each conductor, with about 8 O atoms on each nm², laid at random and annealed", "what_changes": "the conductor, and with it the face", "about": "These values are gathered from the members' own records, and the series may have further members that aren't given here. A pair of members is compared in the methods that have both. The methods disagree on it if two put it in opposite orders, each by more than any stated margin, and it's otherwise too close to tell if one is within that margin. Signs are counted likewise. A percentage is null where the mean size is within the margin. Agreement between methods doesn't show that they're right.", "quantities": [{"quantity": "drift_lost", "methods_and_checks": ["Plane-wave PAW DFT in the DFT code gave the probabilities with which the face reflects each Bloch state at the Fermi level of a half-infinite crystal into each other one. Boltzmann's equation then gave what that costs a current along the face, with the crystal's own band velocities and one mean free path for all states. Nothing is fitted. Structures were relaxed in r²SCAN (with rVV10 under a sheet), in cells about 1 nm wide, but for steps and ordered layers. A learned potential first relaxed any defects and roughness, and annealed or melted any cover that was laid at random, which may have ordered. All methods share those structures. Faces and their endings were chosen by their geometry, and not by their energies. drift_lost is 0 for a face that keeps every electron's velocity along it, and 1 for a diffuse one, and it passes 1 where electrons are turned back. One minus it is the specularity that gives a thick film the same resistivity under Fuchs' boundary condition on this crystal's own Fermi surface. That isn't the one that the free-electron formula would fit, nor the share that keeps its wavevector. The added resistivity times the thickness is for one such face on a film that is much thicker than the mean free path, and doesn't depend on that path. Both are means over the current's directions in the face, unless one is named. A point defect's cross-section is the rise in drift_lost over the flat bare face's, times the area for each defect. The atoms are frozen. Left out are roughness on scales beyond the cell, any conduction by surface states or by a covering layer itself, collisions while an electron lingers at the face, and a thin film's own quantised bands. This method missed its lab check. The main method differed from 14 measured rises in resistivity of thin single-crystal films, of 6 elemental metals, by a factor of 1.8 on average (all too low), with a guessed roughness or cover and the other face diffuse. In the one magnet it was over fourfold too low. It differed from 12 measured effects of covering or roughening a face by a factor of 2.0 on average, and on differences between one metal's covers did hardly better than predicting none. Nearly all of those measurements are from one laboratory. No compound has a firm check. Earlier calculations of scattering at faces missed too. For adsorbates in eight small cells, a cutoff of 570 eV, a thicker slab and a denser self-consistent mesh each moved drift_lost by at most 1.5%, four times the summed k-points by at most 3% (but one bare face's by 7%), and a deeper and finer relaxation by at most 6%. Cells 1.5 times as wide moved it by at most 3% for four rough faces and by +13% for an oxidised one, and raised four lone adsorbates' cross-sections by 0 to 23%. A smearing of 0.2 eV can itself change a face's reflections. Quantum wave packets, in tight-binding models fitted to DFT, were run on wide unrelaxed films 4 to 10 nm thick, with a lifetime of 15 fs. Their rise over the bulk's resistivity was the following multiple of this model's for the same finite film: 1.07 to 1.4 for rough Cu(111) and Cu(100), 1.4 to 1.6 for rough Rh(111), 1.6 to 2.4 for rough Mo(100), 0.8 to 0.9 for flat Cu(111), 1.2 to 1.3 for flat Rh(111), and 1.6 to 1.9 for flat Mo(100). On flat Cu(100) they gave a rise of 2 to 4%, where this model gives under 0.5%."], "members": [{"member": "Cu(111)", "note": "Its two samples' drift_lost differs by 0.07.", "r²SCAN": 0.743, "PBEsol": 0.739, "LAK": 0.752}, {"member": "Ag(111)", "note": "Of the 9 atoms that were laid on each sample, only 3 and 7 stayed.", "r²SCAN": 0.694, "PBEsol": 0.707, "LAK": 0.684}, {"member": "Al(111)", "note": "Its two samples' drift_lost differs by 0.09.", "r²SCAN": 0.913, "PBEsol": 0.911, "LAK": 0.918}, {"member": "Al3Hf(112)", "r²SCAN": 0.926, "PBEsol": 0.925, "LAK": 0.931, "PBEsol+SOC": 0.928}, {"member": "Al3Li(111)", "r²SCAN": 0.879, "PBEsol": 0.896, "LAK": 0.876}, {"member": "Al3Lu(111)", "r²SCAN": 0.831, "PBEsol": 0.808, "LAK": 0.841}, {"member": "Al3Ti(112)", "r²SCAN": 0.945, "PBEsol": 0.963, "LAK": 0.938}, {"member": "Al3Y(0001)", "note": "Its two samples' drift_lost differs by 0.09.", "r²SCAN": 0.706, "PBEsol": 0.722, "LAK": 0.696}, {"member": "AuAl(010)", "note": "Its own record has a doubt.", "r²SCAN": 0.692, "PBEsol": 0.7, "LAK": 0.707, "PBEsol+SOC": 0.69}, {"member": "AuAl2(110)", "note": "In this cell the flat bare face is reconstructed, with its outermost atoms 0.11 Å rms off the crystal's period. It may differ in another cell or when warm.", "r²SCAN": 0.865, "PBEsol": 0.858, "LAK": 0.868, "PBEsol+SOC": 0.856}, {"member": "B2-RuSi(110)", "note": "Its own record has a doubt.", "r²SCAN": 0.555, "LAK": 0.574}, {"member": "Co(0001)"}, {"member": "CoAl(110)"}, {"member": "CoSi2(111), ending in Si that lies 0.77 Å above the next layer, of Co"}, {"member": "Cr3Si(100), ending in Cr and Si"}, {"member": "Cu2Al3(11-20)", "note": "Its own record has a doubt.", "r²SCAN": 0.709, "PBEsol": 0.691, "LAK": 0.711}, {"member": "Cu3Al(100)", "r²SCAN": 0.698, "PBEsol": 0.688, "LAK": 0.697}, {"member": "CuAl(001), ending in Al that lies 0.22 Å above the next layer, of Al (cut 1)", "note": "In this cell the flat bare face is reconstructed, with its outermost atoms 0.42 Å rms off the crystal's period. It may differ in another cell or when warm. Its two samples' drift_lost differs by 0.07.", "r²SCAN": 0.821, "PBEsol": 0.818, "LAK": 0.817}, {"member": "CuAl2(110), ending in Al that lies 1.35 Å above the next layer, of Al (cut 1)", "r²SCAN": 0.759, "PBEsol": 0.75, "LAK": 0.763}, {"member": "Ir(111)", "r²SCAN": 0.93, "PBEsol": 0.933, "LAK": 0.936, "PBEsol+SOC": 0.925}, {"member": "IrAl(110)", "note": "Its two samples' drift_lost differs by 0.07. Its own record has a doubt."}, {"member": "L12-Al3Zr(111)", "note": "Its own record has a doubt."}, {"member": "Mo3Si(100), ending in Mo and Si", "r²SCAN": 0.685, "PBEsol": 0.697, "LAK": 0.681}, {"member": "Ni2Al3(11-20)", "r²SCAN": 0.816, "PBEsol": 0.81, "LAK": 0.818}, {"member": "NiAl(110)", "r²SCAN": 0.909, "PBEsol": 0.879, "LAK": 0.923}, {"member": "NiSi(010)", "r²SCAN": 0.803, "PBEsol": 0.803, "LAK": 0.801}, {"member": "NiSi2(111), ending in Si that lies 0.78 Å above the next layer, of Ni", "r²SCAN": 0.747, "PBEsol": 0.763, "LAK": 0.755}, {"member": "OsAl(110)", "note": "In this cell the flat bare face is reconstructed, with its outermost atoms 0.16 Å rms off the crystal's period. It may differ in another cell or when warm. Its two samples' drift_lost differs by 0.09.", "r²SCAN": 0.659, "PBEsol": 0.677, "LAK": 0.654, "PBEsol+SOC": 0.63}, {"member": "Pd2Si(0001), ending in Pd and Si that lies 1.75 Å above the next layer, of Pd and Si (cut 1)", "note": "Its two samples' drift_lost differs by 0.11.", "r²SCAN": 0.63, "PBEsol": 0.635, "LAK": 0.621}, {"member": "PdSi(010)", "note": "Its two samples' drift_lost differs by 0.05.", "r²SCAN": 0.886, "PBEsol": 0.898, "LAK": 0.887}, {"member": "Pt2Al3(01-12)", "r²SCAN": 0.858, "PBEsol": 0.857, "LAK": 0.863, "PBEsol+SOC": 0.847}, {"member": "Pt2Si(112)", "r²SCAN": 0.939, "PBEsol": 0.932, "LAK": 0.943, "PBEsol+SOC": 0.92}, {"member": "PtAl2(110)", "r²SCAN": 0.852, "PBEsol": 0.85, "LAK": 0.847, "PBEsol+SOC": 0.852}, {"member": "PtSi(010)", "note": "Its two samples' drift_lost differs by 0.10.", "r²SCAN": 0.639, "PBEsol": 0.616, "LAK": 0.645, "PBEsol+SOC": 0.639}, {"member": "Rh(111)", "r²SCAN": 0.905, "PBEsol": 0.917, "LAK": 0.91}, {"member": "Rh2Si(010)", "note": "Its own record has a doubt."}, {"member": "RhAl(110)", "note": "Its two samples' drift_lost differs by 0.10. Its own record has a doubt."}, {"member": "RhSi(010)", "note": "Its two samples' drift_lost differs by 0.10.", "r²SCAN": 0.949, "PBEsol": 0.945, "LAK": 0.935}, {"member": "Ru(0001)", "r²SCAN": 0.791, "PBEsol": 0.796, "LAK": 0.779}, {"member": "Ru2Al3(110)", "note": "Its two samples' drift_lost differs by 0.09.", "r²SCAN": 0.769, "PBEsol": 0.777, "LAK": 0.781}, {"member": "RuAl(110)", "note": "Its two samples' drift_lost differs by 0.08.", "r²SCAN": 0.751, "PBEsol": 0.762, "LAK": 0.756}, {"member": "ScAl(110)", "note": "In this cell the flat bare face is reconstructed, with its outermost atoms 0.30 Å rms off the crystal's period. It may differ in another cell or when warm.", "r²SCAN": 0.544, "PBEsol": 0.57, "LAK": 0.538}, {"member": "TiAl(111)", "r²SCAN": 0.837, "PBEsol": 0.846, "LAK": 0.835}, {"member": "TiSi2(001)", "note": "In this cell the flat bare face is reconstructed, with its outermost atoms 0.16 Å rms off the crystal's period. It may differ in another cell or when warm.", "r²SCAN": 0.809, "PBEsol": 0.803, "LAK": 0.811}, {"member": "V3Si(100), ending in Si and V"}, {"member": "VSi2(0001)"}, {"member": "W(110)", "r²SCAN": 0.568, "PBEsol": 0.61, "LAK": 0.55, "PBEsol+SOC": 0.624}, {"member": "Zr3Al(111)"}]}, {"quantity": "one face's added resistivity times the film's thickness, in µΩ cm nm", "methods_and_checks": ["Plane-wave PAW DFT in the DFT code gave the probabilities with which the face reflects each Bloch state at the Fermi level of a half-infinite crystal into each other one. Boltzmann's equation then gave what that costs a current along the face, with the crystal's own band velocities and one mean free path for all states. Nothing is fitted. Structures were relaxed in r²SCAN (with rVV10 under a sheet), in cells about 1 nm wide, but for steps and ordered layers. A learned potential first relaxed any defects and roughness, and annealed or melted any cover that was laid at random, which may have ordered. All methods share those structures. Faces and their endings were chosen by their geometry, and not by their energies. drift_lost is 0 for a face that keeps every electron's velocity along it, and 1 for a diffuse one, and it passes 1 where electrons are turned back. One minus it is the specularity that gives a thick film the same resistivity under Fuchs' boundary condition on this crystal's own Fermi surface. That isn't the one that the free-electron formula would fit, nor the share that keeps its wavevector. The added resistivity times the thickness is for one such face on a film that is much thicker than the mean free path, and doesn't depend on that path. Both are means over the current's directions in the face, unless one is named. A point defect's cross-section is the rise in drift_lost over the flat bare face's, times the area for each defect. The atoms are frozen. Left out are roughness on scales beyond the cell, any conduction by surface states or by a covering layer itself, collisions while an electron lingers at the face, and a thin film's own quantised bands. This method missed its lab check. The main method differed from 14 measured rises in resistivity of thin single-crystal films, of 6 elemental metals, by a factor of 1.8 on average (all too low), with a guessed roughness or cover and the other face diffuse. In the one magnet it was over fourfold too low. It differed from 12 measured effects of covering or roughening a face by a factor of 2.0 on average, and on differences between one metal's covers did hardly better than predicting none. Nearly all of those measurements are from one laboratory. No compound has a firm check. Earlier calculations of scattering at faces missed too. For adsorbates in eight small cells, a cutoff of 570 eV, a thicker slab and a denser self-consistent mesh each moved drift_lost by at most 1.5%, four times the summed k-points by at most 3% (but one bare face's by 7%), and a deeper and finer relaxation by at most 6%. Cells 1.5 times as wide moved it by at most 3% for four rough faces and by +13% for an oxidised one, and raised four lone adsorbates' cross-sections by 0 to 23%. A smearing of 0.2 eV can itself change a face's reflections. Quantum wave packets, in tight-binding models fitted to DFT, were run on wide unrelaxed films 4 to 10 nm thick, with a lifetime of 15 fs. Their rise over the bulk's resistivity was the following multiple of this model's for the same finite film: 1.07 to 1.4 for rough Cu(111) and Cu(100), 1.4 to 1.6 for rough Rh(111), 1.6 to 2.4 for rough Mo(100), 0.8 to 0.9 for flat Cu(111), 1.2 to 1.3 for flat Rh(111), and 1.6 to 1.9 for flat Mo(100). On flat Cu(100) they gave a rise of 2 to 4%, where this model gives under 0.5%."], "members": [{"member": "Cu(111)", "note": "Its two samples' drift_lost differs by 0.07.", "r²SCAN": 8.66, "PBEsol": 8.54, "LAK": 8.83}, {"member": "Ag(111)", "note": "Of the 9 atoms that were laid on each sample, only 3 and 7 stayed.", "r²SCAN": 10.67, "PBEsol": 10.82, "LAK": 10.6}, {"member": "Al(111)", "note": "Its two samples' drift_lost differs by 0.09.", "r²SCAN": 8.64, "PBEsol": 8.14, "LAK": 8.88}, {"member": "Al3Hf(112)", "r²SCAN": 24.56, "PBEsol": 24.44, "LAK": 24.63, "PBEsol+SOC": 24.8}, {"member": "Al3Li(111)", "r²SCAN": 12.72, "PBEsol": 12.67, "LAK": 12.92}, {"member": "Al3Lu(111)", "r²SCAN": 18.25, "PBEsol": 17.12, "LAK": 18.58}, {"member": "Al3Ti(112)", "r²SCAN": 23.86, "PBEsol": 24.28, "LAK": 23.69}, {"member": "Al3Y(0001)", "note": "Its two samples' drift_lost differs by 0.09.", "r²SCAN": 42.34, "PBEsol": 44.0, "LAK": 39.9}, {"member": "AuAl(010)", "note": "Its own record has a doubt.", "r²SCAN": 14.16, "PBEsol": 14.05, "LAK": 14.41, "PBEsol+SOC": 14.46}, {"member": "AuAl2(110)", "note": "In this cell the flat bare face is reconstructed, with its outermost atoms 0.11 Å rms off the crystal's period. It may differ in another cell or when warm.", "r²SCAN": 15.37, "PBEsol": 15.08, "LAK": 15.43, "PBEsol+SOC": 17.07}, {"member": "B2-RuSi(110)", "note": "Its own record has a doubt.", "r²SCAN": 18.2, "PBEsol": 17.01, "LAK": 18.54}, {"member": "Co(0001)"}, {"member": "CoAl(110)"}, {"member": "CoSi2(111), ending in Si that lies 0.77 Å above the next layer, of Co"}, {"member": "Cr3Si(100), ending in Cr and Si"}, {"member": "Cu2Al3(11-20)", "note": "Its own record has a doubt.", "r²SCAN": 20.15, "PBEsol": 18.6, "LAK": 20.23}, {"member": "Cu3Al(100)", "r²SCAN": 11.67, "PBEsol": 11.1, "LAK": 12.31}, {"member": "CuAl(001), ending in Al that lies 0.22 Å above the next layer, of Al (cut 1)", "note": "In this cell the flat bare face is reconstructed, with its outermost atoms 0.42 Å rms off the crystal's period. It may differ in another cell or when warm. Its two samples' drift_lost differs by 0.07.", "r²SCAN": 19.26, "PBEsol": 18.97, "LAK": 19.21}, {"member": "CuAl2(110), ending in Al that lies 1.35 Å above the next layer, of Al (cut 1)", "r²SCAN": 9.93, "PBEsol": 9.36, "LAK": 10.25}, {"member": "Ir(111)", "r²SCAN": 5.45, "PBEsol": 5.48, "LAK": 5.54, "PBEsol+SOC": 5.77}, {"member": "IrAl(110)", "note": "Its two samples' drift_lost differs by 0.07. Its own record has a doubt."}, {"member": "L12-Al3Zr(111)", "note": "Its own record has a doubt."}, {"member": "Mo3Si(100), ending in Mo and Si", "r²SCAN": 13.66, "PBEsol": 13.82, "LAK": 13.71}, {"member": "Ni2Al3(11-20)", "r²SCAN": 24.83, "PBEsol": 22.51, "LAK": 25.84}, {"member": "NiAl(110)", "r²SCAN": 12.58, "PBEsol": 12.1, "LAK": 12.85}, {"member": "NiSi(010)", "r²SCAN": 17.43, "PBEsol": 17.46, "LAK": 17.43}, {"member": "NiSi2(111), ending in Si that lies 0.78 Å above the next layer, of Ni", "r²SCAN": 22.65, "PBEsol": 21.6, "LAK": 23.65}, {"member": "OsAl(110)", "note": "In this cell the flat bare face is reconstructed, with its outermost atoms 0.16 Å rms off the crystal's period. It may differ in another cell or when warm. Its two samples' drift_lost differs by 0.09.", "r²SCAN": 7.21, "PBEsol": 7.35, "LAK": 7.24, "PBEsol+SOC": 7.32}, {"member": "Pd2Si(0001), ending in Pd and Si that lies 1.75 Å above the next layer, of Pd and Si (cut 1)", "note": "Its two samples' drift_lost differs by 0.11.", "r²SCAN": 31.42, "PBEsol": 32.9, "LAK": 29.85}, {"member": "PdSi(010)", "note": "Its two samples' drift_lost differs by 0.05.", "r²SCAN": 20.37, "PBEsol": 20.99, "LAK": 20.08}, {"member": "Pt2Al3(01-12)", "r²SCAN": 24.78, "PBEsol": 24.48, "LAK": 25.15, "PBEsol+SOC": 25.3}, {"member": "Pt2Si(112)", "r²SCAN": 28.15, "PBEsol": 28.13, "LAK": 28.25, "PBEsol+SOC": 28.64}, {"member": "PtAl2(110)", "r²SCAN": 12.38, "PBEsol": 12.32, "LAK": 12.33, "PBEsol+SOC": 13.15}, {"member": "PtSi(010)", "note": "Its two samples' drift_lost differs by 0.10.", "r²SCAN": 18.62, "PBEsol": 18.43, "LAK": 18.49, "PBEsol+SOC": 17.73}, {"member": "Rh(111)", "r²SCAN": 4.69, "PBEsol": 4.79, "LAK": 4.71}, {"member": "Rh2Si(010)", "note": "Its own record has a doubt."}, {"member": "RhAl(110)", "note": "Its two samples' drift_lost differs by 0.10. Its own record has a doubt."}, {"member": "RhSi(010)", "note": "Its two samples' drift_lost differs by 0.10.", "r²SCAN": 189.07, "PBEsol": 181.13, "LAK": 189.65}, {"member": "Ru(0001)", "r²SCAN": 5.66, "PBEsol": 5.73, "LAK": 5.59}, {"member": "Ru2Al3(110)", "note": "Its two samples' drift_lost differs by 0.09.", "r²SCAN": 39.17, "PBEsol": 38.49, "LAK": 40.07}, {"member": "RuAl(110)", "note": "Its two samples' drift_lost differs by 0.08.", "r²SCAN": 8.19, "PBEsol": 8.28, "LAK": 8.28}, {"member": "ScAl(110)", "note": "In this cell the flat bare face is reconstructed, with its outermost atoms 0.30 Å rms off the crystal's period. It may differ in another cell or when warm.", "r²SCAN": 20.5, "PBEsol": 21.64, "LAK": 20.7}, {"member": "TiAl(111)", "r²SCAN": 15.27, "PBEsol": 15.03, "LAK": 15.21}, {"member": "TiSi2(001)", "note": "In this cell the flat bare face is reconstructed, with its outermost atoms 0.16 Å rms off the crystal's period. It may differ in another cell or when warm.", "r²SCAN": 13.28, "PBEsol": 13.24, "LAK": 13.28}, {"member": "V3Si(100), ending in Si and V"}, {"member": "VSi2(0001)"}, {"member": "W(110)", "r²SCAN": 8.26, "PBEsol": 8.19, "LAK": 8.97, "PBEsol+SOC": 9.84}, {"member": "Zr3Al(111)"}]}]}